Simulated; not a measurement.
{"formula": "Rb8AuI4Br3", "space_group": "R-3m", "property": "relaxed structure and formation energy", "method": {"name": "r²SCAN+rVV10", "program": "our DFT code"}, "notes": ["A learned potential took the relaxation's first steps, and DFT finished it. No distortion of lower symmetry was looked for, except any that an order of spins or orbitals brings, so the crystal may be unstable against one.", "The values with spin–orbit coupling rest on a further run, with no atom moved. All the others leave it out. In our tests on six compounds, our DFT code and VASP differed by 0.01 eV per atom on average in the coupling's effect on the formation energy.", "The hull is built from a list of measured and predicted phases of these elements, in the same method. Most of those were relaxed by a learned potential and then loosely by DFT, which in a few left the potential's cell as it was.", "In our tests the cohesive energies of 22 transition metals missed by 0.4 eV per atom on average, and a compound carries its elements' errors in proportion.", "A label such as Rb1 counts that element's sites, in the structure's order.", "The formation energy is relative to bcc Rb, fcc Au, solid I₂ and solid Br₂.", "Our list of phases has no other structure of this formula, so none was compared.", "In our tests on compounds of Rh, Ir, Pd, Pt or Au with oxygen or a halogen, the gap in r²SCAN+rVV10 was typically 30 to 50% narrower than HSE06's, which may itself be too wide.", "With spin–orbit coupling a gap in r²SCAN+rVV10 is usually too narrow, so it needn't be nearer the real one than the gap without."], "caution": "Some of these results are doubtful; see the notes after them.", "values": {"formation_energy_eV_per_atom": -1.611, "energy_above_hull_meV_per_atom": 20, "cohesive_energy_eV_per_atom": 2.91, "band_gap_eV": 4.11, "density_g_per_cm3": 3.82, "volume_Å3_per_atom": 44.25, "magnetic_order": "none", "formation_energy_with_spin_orbit_eV_per_atom": -1.595, "band_gap_with_spin_orbit_eV": 3.94, "dimensions_of_bonding": 3, "is_polar": false, "nearest_neighbours_Å": {"Rb–Br": 3.45, "Rb–Au": 3.47, "Rb–I": 3.61}, "neighbours": {"Rb1": "3 Br at 3.45 Å and 3 I at 3.62 Å [RbBr₃I₃ octahedron]", "Rb2": "2 Br at 3.45 Å, 1 Au at 3.47 Å and 3 I (1 at 3.61 and 2 at 3.62 Å)", "Au": "6 Rb at 3.47 Å [octahedron]", "I1": "6 Rb at 3.61 Å", "I2": "6 Rb at 3.62 Å", "Br": "6 Rb at 3.45 Å"}, "lowest_mixture_of_other_formulas": [{"formula": "RbI", "space_group": "Fm-3m", "share_of_atoms": 0.5, "formation_energy_eV_per_atom": -1.71, "structure_is_from": "the Materials Project"}, {"formula": "RbBr", "space_group": "Pm-3m", "share_of_atoms": 0.375, "formation_energy_eV_per_atom": -1.985, "structure_is_from": "the Materials Project"}, {"formula": "RbAu", "space_group": "Cmcm", "share_of_atoms": 0.125, "formation_energy_eV_per_atom": -0.26, "structure_is_from": "Alexandria"}], "energy_above_that_mixture_meV_per_atom": 20}, "structure": {"cell": {"a": 10.007, "c": 24.495}, "sites": [["Rb", "6c", 0, 0, 0.256], ["Rb", "18h", 0.1661, 0.8339, 0.5891], ["Au", "3a", 0, 0, 0], ["I", "3b", 0, 0, 0.5], ["I", "9d", 0.5, 0, 0.5], ["Br", "9e", 0.5, 0, 0]], "relaxed_in": "r²SCAN+rVV10", "before_relaxation": {"source": "a calculated one from the Alexandria database", "space_group": "R-3m", "cell": {"a": 10.262, "c": 25.157}, "sites": [["Rb", "6c", 0, 0, 0.2553], ["Rb", "18h", 0.1654, 0.8346, 0.5882], ["Au", "3a", 0, 0, 0], ["I", "3b", 0, 0, 0.5], ["I", "9d", 0.5, 0, 0.5], ["Br", "9e", 0.5, 0, 0]]}}, "notes_on_the_results": {"notes": ["The RbBr in the mixture lies 3 meV per atom below its usual form, which is in space group Fm-3m (COD 9009737).", "The RbAu in the mixture lies 20 meV per atom below a measured form, which is in space group Pm-3m (COD 1517938).", "No moments survive from a start with parallel spins.", "Whether the band gap is direct is left open, since the calculated cell is nearly 4 copies of a smaller one, whose bands it folds together."], "on_the_method": {"known_error": "On compounds with a large volume per atom in our tests, it missed measured formation enthalpies by 0.06 eV per atom and volumes by 1.7% on average. Its competing phases and elements may have used any of our builds. Put on one zero, their energies agreed within 0.13 meV per atom in nine of ten, but about one magnetic run in fifty ended in another state."}}, "run_times": {"relaxation_and_ground_state": ["The learned potential PET-MAD, first guess at the structure, which DFT may not use (16 atoms): 5 s on 4 vCPUs (AMD EPYC).", "Our DFT code, r²SCAN+rVV10 single point, 2 runs (16 atoms): 13 s (2×2×2 k-mesh) and 18 s (16 k-points, spin-polarised) on 4 vCPUs (Intel Xeon).", "Our DFT code, r²SCAN+rVV10 relaxation, 2 runs (16 atoms): 9 s (16 k-points, 5 steps) and 11 s (4×4×4 k-mesh, 2 steps) on 16 vCPUs (Intel Xeon).", "Our DFT code, r²SCAN+rVV10 single point with band energies (16 atoms, 16 k-points, bands at 13 k-points): 9 s on 16 vCPUs (Intel Xeon).", "Our DFT code, r²SCAN+rVV10 single point with band energies (16 atoms, 16 k-points, bands at 8 k-points): 21 s on 4 vCPUs (Intel Xeon).", "Our DFT code, r²SCAN+rVV10+SOC single point with band energies, 2 runs (16 atoms, 2×2×2 k-mesh): 15 s (bands at 7 k-points) and 25 s (with a search for the band edges over many further k-points) on 16 vCPUs (Intel Xeon).", "Together these used 22 vCPU-minutes."]}}